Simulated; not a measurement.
{"material": "amorphous Si₀.₅Y₀.₅O₁.₅N₀.₁₇ on 4H-SiC", "family": "amorphous insulators on GaN and silicon carbide", "design": {"channel": "4H-SiC", "host": "Si", "guest": "Y", "share": 0.5, "nitrogen": 0.1}, "what": "band alignment of amorphous Si₀.₅Y₀.₅O₁.₅N₀.₁₇ on 4H-SiC(0001)", "method": "The line-up is the mean of 10 stacks in r²SCAN, and the insulator's edges are the median of 6 vibrating cells in dielectric-dependent PBE0. All were quenched with the learned potential PET-MAD. The channel's edges are HSE06's, with spin–orbit coupling. The code is our DFT code, but for the channel's lattice and spin–orbit shift and the permittivity, which are VASP's. The interfaces are abrupt, with no interlayer. A stack has a gap if r²SCAN gives it over 0.3 eV at its one k-point. The others are averaged in, and the barriers are unsound if they are the majority. The optical permittivity is from r²SCAN in VASP.", "check_against_measurements": {"summary": "Barriers for holes were compared with 18 photoemission values from three groups, mostly of simple oxides on GaN. A change of insulator within one group's values was 0.63 eV off, against 1.03 eV for predicting no change, but among the metal oxides alone it was hardly better than predicting no change. Barriers for electrons failed the same check (1.6 eV off, no better than no change), and oxynitrides, the interface's own dipole and the other properties are unchecked.", "properties": {"barrier for holes": {"bar": "missed, with an error in a change of 0.63 eV, where 0.5 was allowed and predicting no change gives 1.03", "least_change_taken_as_resolved": "0.65 eV"}}, "failed": {"barrier for electrons": "an error in a change of 1.63 eV, against a bar of 0.50 and 1.60 for predicting no change"}}, "known_limit": "Against 12 measured cases on GaN and SiC, ten of this method's conduction edges were within about 0.8 eV, as often high as low. MgO's was about 3 eV too low, and that of an oxide of Al and Ti 1.5 eV too high. So a change in the barrier for electrons between insulators was no better than predicting none.", "caveats": ["By our own rule, a cell is partly crystallised if its cations' strongest Bragg peak is over half a perfect crystal's. Glassy ones have 0.15 to 0.4 of it, and some lie between.", "The hybrid's gaps of these glasses can miss those of real films by about 2 eV either way. Silica's is 9.9 eV against a measured 8.9 (Afanas'ev and Stesmans, 2000), and MgO's barriers on GaN are 2.3 eV for holes and 0.1 for electrons, against a measured 1.2 and 2.8 (Supardan and colleagues, 2019)."], "against_photoemission": "This very pair wasn't compared. In the check's SiO₂ on 4H-SiC, the insulator's conduction edge over the channel's valence edge is 0.13 eV above one group's measured value, and the barrier for holes is 0.88 eV above one group's measured value. Nitrogen moves the valence edge, and this design may miss by another amount.", "percent_of_stacks_with_a_gap": 100.0, "channel_gap_ev": 3.137, "values": {"electron_barrier_ev": 1.607, "hole_barrier_ev": 1.762, "insulator_gap_ev": 6.506, "density_g_cm3": 3.872, "optical_permittivity": 3.177}, "standard_errors_of_sampling": {"electron_barrier_ev": 0.199, "hole_barrier_ev": 0.211, "insulator_gap_ev": 0.056, "density_g_cm3": 0.032, "optical_permittivity": 0.014}, "partly_crystallised_but_counted_with_the_rest": {"stacks": "0 of 10", "cells_of_the_glass": "0 of 6"}, "definitions": "The barrier for holes is the channel's valence edge less the insulator's, and that for electrons is the insulator's conduction edge less the channel's. By our own rule, the glass's valence edge passes over one filled level for every 20 anions, which in oxides usually puts it 0.2 to 0.7 eV under the highest, and with nitrogen can put it further. Its conduction edge passes over up to as many empty levels that are spread over fewer than ten atoms.", "run_times": ["r²SCAN and HSE06 on the channel's crystal in our DFT code (8 atoms): 8 s on 16 vCPUs (Intel Xeon).", "melt, quench and vibrations of the glass with PET-MAD, 6 runs (112 atoms): 2,660 to 3,033 s each on 4 vCPUs (AMD EPYC).", "r²SCAN relaxation of the glass in our DFT code, 6 runs (112 atoms): 192 to 630 s each on 16 vCPUs (AMD EPYC, Intel Xeon).", "levels of the glass in our DFT code, once with HSE06 and twice with dielectric-dependent PBE0, 6 runs (112 atoms): 183 to 418 s each on 16 vCPUs (AMD EPYC, Intel Xeon).", "melt and quench of the insulator on the channel with PET-MAD, 10 runs (281 atoms): 940 to 2,729 s each on 16 vCPUs (AMD EPYC, Intel Xeon).", "r²SCAN relaxation of the stack in our DFT code, 10 runs (377 atoms): 200 to 471 s each on 16 vCPUs (AMD EPYC, Intel Xeon)."]}